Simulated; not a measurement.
{"formula": "K3La2AcS6", "space_group": "C2/m", "property": "spin–orbit splittings at the band edges", "method": {"name": "r²SCAN with spin–orbit coupling", "program": "dft", "known_error": "In our tests on 11 semiconductors with no atom heavier than tellurium, r²SCAN's split-off energies were typically 5% under the measured ones (in Carrier and Wei, arXiv:cond-mat/0403409), while its gaps are usually too narrow, and its spin splittings have had only one test against measurement (Sakano et al., arXiv:1205.3005)."}, "notes": ["The bands, and so the gap, were made self-consistent with spin–orbit coupling, with no atom moved.", "The crystal has an inversion, which with time reversal keeps every level twofold, so no band's spins are split.", "Coordinates of k are in the reciprocal axes of the conventional cell.", "The remaining notes are on the crystal's structure and ground state.", "The gap in r²SCAN+rVV10 is typically 20 to 30% too narrow, by our tests."], "structure": {"cell": {"a": 7.482, "b": 12.961, "c": 7.681, "beta": 108.96}, "sites": [["K", "2a", 0, 0, 0], ["K", "4g", 0, 0.3335, 0], ["La", "4h", 0, 0.1667, 0.5], ["Ac", "2d", 0, 0.5, 0.5], ["S", "4i", 0.2309, 0, 0.7144], ["S", "8j", 0.2416, 0.3297, 0.7137]], "relaxed_in": "r²SCAN+rVV10", "starting_structure": "a calculated one from the Alexandria database"}, "values": {"r²SCAN_gap_without_the_coupling_eV": 3.07, "r²SCAN_gap_with_the_coupling_eV": 3.02, "valence_top_at": "Γ", "conduction_bottom_at": "zone-boundary point k = (0, 1, 0)", "valence_spin_splitting_meV": 0, "valence_spin_splitting_coefficient_α_eV_Å": 0, "conduction_spin_splitting_meV": 0, "conduction_spin_splitting_coefficient_α_eV_Å": 0}, "ground_state": {"method": "r²SCAN+rVV10", "program": "dft", "energy_above_hull_meV_per_atom": 2, "magnetic_order": "none"}, "notes_on_the_results": {"notes": ["Without the coupling, neither edge is a threefold level that lies clear of the other bands, so no split-off energy is given."]}, "run_times": {"this_property": ["r²SCAN single point, 2 runs (12 atoms): 9 s (3×3×3 k-mesh) and 29 s (5×5×5 k-mesh) on 4 vCPUs (AMD EPYC).", "r²SCAN single point with band energies (12 atoms, 3×3×3 k-mesh, bands at 77 k-points): 9 s on 16 vCPUs (AMD EPYC).", "r²SCAN single point with band energies (12 atoms, 3×3×3 k-mesh, bands at 24 k-points): 13 s on 4 vCPUs (AMD EPYC).", "r²SCAN+SOC single point with band energies (12 atoms, 3×3×3 k-mesh, with a search for the band edges over many further k-points): 3.9 min on 16 vCPUs (AMD EPYC).", "Together these used 68 vCPU-minutes."]}}